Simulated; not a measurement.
{"formula": "BaMg3Ag2", "space_group": "C2/m", "property": "plasma frequency and Fermi velocity", "method": {"name": "r²SCAN", "program": "The DFT code and BoltzTraP2 26.3.1", "known_error": "In our tests on 28 metals, its plasma frequencies missed the measured ones by 13% in the median and were mostly too high, most of all in the magnets Fe and FeSn, at 1.7 and 2.6 times the measured."}, "notes": ["BoltzTraP2 interpolated the bands from 4075 irreducible k-points. The sums over the Fermi surface are at 300 K, without spin–orbit coupling. The plasma frequency is Drude's, unscreened. All electrons are taken to have one mean free path λ, which isn't calculated. Correlations that make electrons heavier are left out."], "caution": "The crystal's structure or ground state is in some doubt; see the notes after the results.", "structure": {"cell": {"a": 17.292, "b": 4.596, "c": 8.863, "beta": 115.69}, "sites": [["Ba", "4i", 0.1502, 0, 0.0698], ["Mg", "4i", 0.0369, 0, 0.367], ["Mg", "4i", 0.3175, 0, 0.5523], ["Mg", "4i", 0.4079, 0, 0.3296], ["Ag", "4i", 0.1858, 0, 0.6608], ["Ag", "4i", 0.4819, 0, 0.8296]], "relaxed_in": "r²SCAN", "starting_structure": "a calculated one from the Alexandria database"}, "values": {"plasma_frequency_eV": 4.04, "rms_fermi_velocity_1e5_m_per_s": 5.78, "resistivity_times_mean_free_path_1e-16_ohm_m2": 19.2, "lowest_plasma_frequency_eV": 2.69, "highest_plasma_frequency_eV": 4.91, "resistivity_times_mean_free_path_along_best_axis_1e-16_ohm_m2": 13.3, "resistivity_times_mean_free_path_along_worst_axis_1e-16_ohm_m2": 37.9}, "ground_state": {"method": "r²SCAN", "program": "dft", "energy_above_hull_meV_per_atom": 33, "magnetic_order": "none"}, "notes_on_the_results": {"notes": ["The plasma frequency is 4.91 eV along b, 4.21 at 3° from a and 2.69 at 3° from the normal to the ab plane, with a root mean square of 4.04. On their own k-mesh, these sums have 0.50 states per eV and atom at the Fermi level.", "The resistivity times λ is 13.3 × 10⁻¹⁶ Ω m² along b, 18.1 at 4° from a and 37.9 at 4° from the normal to the ab plane, with a harmonic mean of 19.2.", "The remaining notes are on the crystal's structure and ground state.", "Another structure of this formula, one from Alexandria in space group P6/mmm, lies 26 meV per atom below the crystal."]}, "run_times": {"this_property": ["r²SCAN single point with band energies, 13 runs (12 atoms, 144 k-points): from 8 s (bands at 72 k-points) to 55 s (bands at 320 k-points) on 16 vCPUs, summing to 6.7 min.", "BoltzTraP2, band interpolation and Boltzmann transport, 4 runs (12 atoms, 8 bands): from 3 s (72 irreducible k-points) to 9 s (1,403 irreducible k-points) on 4 vCPUs (AMD EPYC), summing to 20 s.", "BoltzTraP2, band interpolation and Boltzmann transport (12 atoms, 8 bands, 4,075 irreducible k-points): 42 s on 32 vCPUs (Intel Xeon).", "Together these used 2.2 vCPU-hours."]}}